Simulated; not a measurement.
{"formula": "TiTa3Fe4", "space_group": "P4/mmm", "property": "magnetocrystalline anisotropy and orbital moments", "method": {"name": "r²SCAN with spin–orbit coupling, in the projected form, by second variation, summed by tetrahedra", "program": "dft", "known_error": "On 20 ferromagnetic metals in our tests, given their measured structures and orders, it had the measured easy direction for 16 and the anisotropy constant within a factor of two for 10, but another order can reverse its sign. r²SCAN has no unique form for spins that can tilt. On 60 random magnets with small cells, in the DFT code but with smearing, older PAW data and coarser k-meshes, the spin–orbit part in its multicollinear form, which we trust less, differed from the projected form's by a median of 21%, and had the other sign for 6. In the projected form, second variation came within 10% of self-consistent runs for 56 of the 58 of those that had both."}, "notes": ["The anisotropy field is 2K/M, the magnetic hardness is √(K/μ₀M²), and the bound on the energy product is for a coercivity as large as that field.", "With so heavy an element, second variation can be a third off a self-consistent result.", "The anisotropy is for 0 K, and includes the dipolar energy. We haven't tested the orbital moments against measurements.", "An element's sites are numbered as they come in the structure.", "The remaining notes are on the crystal's structure and ground state.", "r²SCAN puts the magnetic metals Cr, Fe and Co too low in energy beside many of their compounds, so one that has been made can seem unstable, most of all where that element is among its competing phases.", "r²SCAN can give a metal moments that are too large, or that the real one lacks, and can choose the wrong order."], "structure": {"cell": {"a": 3.042, "c": 12.168}, "sites": [["Ti", "1a", 0, 0, 0], ["Ta", "1b", 0, 0, 0.5], ["Ta", "2g", 0, 0, 0.2464], ["Fe", "2h", 0.5, 0.5, 0.1229], ["Fe", "2h", 0.5, 0.5, 0.3733]], "relaxed_in": "r²SCAN", "starting_structure": "a calculated one from the Alexandria database"}, "values": {"anisotropy_constant_MJ_per_m3": 0.27, "anisotropy_energy_meV_per_magnetic_atom": 0.048, "easy_axis": "c", "direction_is_clear_of_the_k_point_error": true, "anisotropy_field_T": 2.2, "magnetic_hardness_parameter": 1.88, "bound_on_the_energy_product_kJ_per_m3": 19, "spin_magnetisation_T": 0.31, "orbital_moments_μB": {"spins along c": {"Ti": -0.008, "Ta1": -0.003, "Ta2": -0.019, "Fe1": 0.033, "Fe2": 0.043}, "spins along [110]": {"Ti": -0.025, "Ta1": -0.003, "Ta2": -0.011, "Fe1": 0.034, "Fe2": 0.043}}}, "ground_state": {"method": "r²SCAN", "program": "dft", "energy_above_hull_meV_per_atom": 42, "magnetic_order": "ferrimagnetic"}, "notes_on_the_results": {"notes": ["Spin–orbit coupling is added to the collinear state by second variation. In r²SCAN the spin moments within atomic spheres are Ti −0.69, Ta1 −0.30, Ta2 −0.35, Fe1 1.49, Fe2 1.55 μB. The magnetic atoms are taken to be those of Fe1 and Fe2.", "The easy axis is c. Spins at right angles to it, along [110], cost 0.048 meV per magnetic atom more, so K = 0.272 MJ/m³, to within about 0.112 from the k-points and how they are summed.", "In meV per magnetic atom, the energy along [110] less that along c is made of +0.0136 from spin–orbit coupling in second variation with smearing, +0.0345 from removing the smearing and −0.0003 from the dipolar fields between the atoms (without a sample's shape). Half the change in each element's spin–orbit energy is Ti −0.0062, Ta +0.0210, Fe −0.0045. That splits what two elements cause together equally between them, and would add up to the first part if second order were exact. The shares leave out what removing the smearing adds, so they are at best a rough guide to which element causes the anisotropy.", "Orbital moments are means over a site's atoms, projected on orthogonalised (Löwdin) atomic orbitals, in second variation, and positive where parallel to the atom's spin.", "The dipolar part is summed over the spin density of the run without spin–orbit coupling. It leaves out each atom's field on itself, taking an atom to be all the points that lie nearest to it.", "In its projected form, r²SCAN sees the spin density only along the direction that is being tested, so a tilt of the spins away from that direction has no exchange field.", "The finest k-mesh has 11,664 points. The directions' energies are summed on it by tetrahedra, which have no smearing but converge more slowly with the k-mesh. The density, the spin and orbital moments and the elements' shares have a Gaussian smearing of 0.1 eV. The PAW data and the cutoff, of 561 eV, are the defaults of the DFT code."]}, "run_times": {"this_property": ["r²SCAN single point (8 atoms, 432 k-points, spin-polarised): 33 s on 4 vCPUs (Intel Xeon).", "NumPy and SciPy, dipolar sum over the spin density: 4 s on 4 vCPUs (Intel Xeon).", "r²SCAN single point with force-theorem magnetic anisotropy, continued from the converged state, 2 runs (8 atoms, 432 k-points, spin-polarised): 5.3 min (3,456-point k-mesh for the non-self-consistent bands) and 11 min (11,664-point k-mesh for the non-self-consistent bands) on 4 vCPUs (Intel Xeon).", "Together these used 67 vCPU-minutes."]}}